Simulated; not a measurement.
{"formula": "NaAlSiO4", "space_group": "Pca2_1", "property": "point defect", "of": {"defect": "Si on Al's site", "site": ["Al", "4a", 0.0274, 0.9404, 0.7491]}, "method": {"name": "r²SCAN supercell at one k-point, searched from several starting structures in PBEsol, relaxed in VASP, given its energies by single points in our DFT code, corrected for its size, and set against HSE06's band edges", "program": "VASP 6.6.1 for the supercells' structures, with our DFT code for their energies, our DFT code for the band edges and the permittivity, and pydefect 0.10.1 for the correction", "known_error": "This sort of defect wasn't checked systematically, but donors' levels deeper than 0.1 eV were 0.4 eV from measured ones on average, and anion vacancies' 0.6 eV; formation energies were 0.5 eV off for Schottky and Frenkel pairs, nearly all in halides, and a like calculation of neutral oxygen vacancies was 0.8 eV off. All those tests but the oxygen vacancies' had VASP's energies for the supercells, and not our DFT code's. The cells weren't relaxed again in our DFT code, which would usually change the energies only slightly."}, "notes": ["The remaining notes are on the crystal's structure and ground state.", "The gap in r²SCAN is typically 20 to 30% too narrow, by our tests."], "caution": "Some of these results are doubtful; see the notes after them.", "structure": {"cell": {"a": 10.259, "b": 5.16, "c": 13.999}, "sites": [["Na", "4a", 0.0243, 0.0487, 0], ["Na", "4a", 0.2123, 0.5582, 0.2476], ["Al", "4a", 0.0274, 0.9404, 0.7491], ["Al", "4a", 0.2203, 0.5472, -0.003], ["Si", "4a", 0.0312, 0.4412, 0.6224], ["Si", "4a", 0.2225, 0.0468, 0.3741], ["O", "4a", 0.0024, 0.856, 0.1515], ["O", "4a", -0.0075, 0.6241, 0.7124], ["O", "4a", 0.0575, 0.4882, 0.0296], ["O", "4a", 0.0708, 0.9875, 0.3482], ["O", "4a", 0.1837, 0.483, 0.5975], ["O", "4a", 0.1908, 0.9628, 0.7825], ["O", "4a", 0.2632, 0.8754, 0.4667], ["O", "4a", 0.2444, 0.3517, 0.3979]], "relaxed_in": "r²SCAN", "starting_structure": "a measured one from the Crystallography Open Database"}, "values": {"host_band_gap_eV": 6.52, "stable_charges": [1, 0], "further_charges_may_be_stable": true, "transition_levels": [{"charges": "+1/0", "above_valence_band_eV": null, "below_conduction_band_eV": null}], "formation_energy_with_fermi_level_at_valence_band_top_eV": {"+1": -4.29, "0": null, "-1": 8.05}, "formation_energy_with_fermi_level_in_mid_gap_eV": -1.03, "growth_for_these_energies": {"favours_the_defect": "most", "chemical_potentials_from_elements_at_0_K_eV": {"Si": 0.0, "Al": -1.62}, "in_equilibrium_with": ["elemental Si", "solid NaAlSi₂O₆ from the Materials Project", "solid Na₂SiO₃ from the Materials Project"]}, "opposite_growth": {"chemical_potentials_from_elements_at_0_K_eV": {"Si": -7.37, "Al": -6.62}, "in_equilibrium_with": ["O₂ gas at 1000 K and 1 bar", "solid NaAlO₂ from the Materials Project", "solid Al₂O₃ from the Materials Project"], "adds_to_formation_energy_eV": 2.38}, "unpaired_electrons": {"+1": 0, "0": 1}}, "ground_state": {"method": "r²SCAN", "program": "our DFT code", "energy_above_hull_meV_per_atom": 0, "magnetic_order": "none"}, "notes_on_the_results": {"notes": ["Charges from +1 to −1 were calculated, in a supercell of 112 atoms whose images lie 10.3 Å apart. There, at one mean-value k-point, away from Γ, VASP relaxed 13 defect structures with PBEsol, and then, with r²SCAN, the best at each charge that the defect held. A relaxation stops, often at its first step in the second functional, once it is predicted to gain under 4 meV more in the first or 8 meV in the second, and that gain is counted. One that runs out of steps may have up to 50 meV left. The size correction (after Kumagai and Oba) uses a static permittivity of 4.6 to 5.6 by axis. Of two sites it is on the one that is lowest at a charge of +1, by 0.08 eV in PBEsol. Its other charges were started only there, and on another site its levels may differ.", "Aligned by the mean electrostatic potential, HSE06's valence-band top lies 0.84 eV below r²SCAN's, and its conduction-band bottom 0.26 eV above r²SCAN's, whose gap is 5.42 eV with the supercell's settings. Unless it is said below, a deep level stays put while those edges move, so its depth changes by that edge's shift.", "The formation energies and levels are from single points in our DFT code with r²SCAN, at the same k-point, on the structures that VASP relaxed: the perfect cell's and the defect's at charges of +1, 0 and −1, and also as the trapped electron distorts it. The elements' energies are our DFT code's too, as the chemical potentials are. The structures, the spins, the orbitals that decide which states count and the relaxation that follows a capture are VASP's. So are r²SCAN's own gap and band edges above.", "It isn't known whether the defect can turn negative.", "At a charge of +1, it has 4 O at 1.63 Å, where Al had 4 O at 1.75 Å. At a charge of 0 the defect has the localised electron. 37% of its orbital is on one Si, with 45% in all on two O nearby. The Si's 4 bonds to O, of 1.63 Å, lengthen by between 0.07 and 0.14 Å. The Si moves 0.34 Å relative to those neighbours.", "At a charge of −1 it or the atoms near it can rearrange, but the best such structure that was found misses being stable by 0.16 eV where it comes nearest: it has 3 O at 1.72 to 1.76 Å, where Al had 4 O at 1.75 Å (of which 1 O is now 3.20 Å away), and one O atom has moved 1.6 Å away from the defect's site.", "The following capture's numbers are only for information, and aren't settled, since the energy of one of its two charges isn't. At a charge of 0 the defect can capture a hole from the valence-band top, which frees 5.67 eV. The atoms then move, by 4.7 amu^½ Å in mass-weighted distance, and give 3.15 eV to phonons, so the emission peaks at 2.52 eV. Of that relaxation, 0.40 eV is the correction for the cell's size, mostly for the ions' polarisation beyond it. The motion and its forces are only those within the cell. By the forces that set off that motion, the phonons' mean energy is 65 meV, and so the Huang–Rhys factor is 48. That makes the band 1.06 eV wide at half its height in the cold, and 1.16 eV at 300 K. The two states' parabolas cross 0.50 eV up, which is the classical barrier to capture without light. Any error in HSE06's gap passes into these energies.", "At a charge of 0 the electron is loosely trapped. In our tests such ones came out up to 1.1 eV deeper than in HSE06, so that charge's energy and levels aren't settled.", "These numbers aren't settled, and are only for information. With the Fermi level at the valence-band top, the formation energy came out at 1.38 eV at a charge of 0. A localised carrier's energy is from an orbital of the distorted cell without it, and moves with its band edge from r²SCAN to HSE06. Counted from the valence-band top, the runs put the level (+1/0) at 5.67 eV.", "O₂ is taken as no richer than at 1000 K and 1 bar, and all else is at 0 K. With the Fermi level less than 4.29 eV above the valence-band top its energy is below zero, so it would form until it had pushed the Fermi level back.", "Only the nearest neighbours are listed, so longer bonds may be left out. HSE06 often makes so wide a gap too narrow, by a few tenths of an eV or, in the widest, by over 2 eV, so levels may lie further from one edge or both than is given, and one just inside the true gap may be missed. The edges' error also passes into the formation energies of charged states, and of those with a shallow or localised carrier."]}, "run_times": {"this_property": ["Our DFT code, r²SCAN single point (56 atoms, 16 k-points): 35 s on 4 vCPUs (AMD EPYC).", "Our DFT code, HSE06 single point (56 atoms, 8 k-points): 2.1 min on 32 vCPUs (AMD EPYC).", "Our DFT code, r²SCAN single point with band energies (56 atoms, 32 k-points, bands at 4 k-points): 24 s on 16 vCPUs (AMD EPYC).", "Our DFT code, r²SCAN DFPT Γ-point phonons, permittivity and Born charges with their ground state (56 atoms, 16 k-points, further k-points of its own for the field's response): 3.6 min on 16 vCPUs (AMD EPYC).", "pydefect, finite-size charge corrections, 16 runs: 2 to 7 s each on 4 vCPUs, summing to 44 s.", "Our DFT code, r²SCAN single point, 5 runs (112 atoms, 1 k-point): from 35 s (charged cell) to 2.6 min (spin-polarised) on 4 vCPUs (Intel Xeon), summing to 7.2 min.", "Our DFT code, r²SCAN single point with band energies (56 atoms, 32 k-points, bands at 12 k-points): 3.1 min on 4 vCPUs (Intel Xeon).", "Its runs, timed or not, include those on the perfect crystal, and any on an element, but not those behind its hull of competing phases."]}}